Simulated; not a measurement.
{"formula": "Sc4Ga2O", "space_group": "I4/mmm", "property": "plasma frequency and Fermi velocity", "method": {"name": "r²SCAN", "program": "The DFT code and BoltzTraP2 26.3.1", "known_error": "In our tests on 28 metals, its plasma frequencies missed the measured ones by 13% in the median and were mostly too high, most of all in the magnets Fe and FeSn, at 1.7 and 2.6 times the measured."}, "notes": ["BoltzTraP2 interpolated the bands from 975 irreducible k-points. The sums over the Fermi surface are at 300 K, without spin–orbit coupling. The plasma frequency is Drude's, unscreened. All electrons are taken to have one mean free path λ, which isn't calculated. Correlations that make electrons heavier are left out."], "values": {"plasma_frequency_eV": 1.58, "rms_fermi_velocity_1e5_m_per_s": 3.0, "resistivity_times_mean_free_path_1e-16_ohm_m2": 65.8, "lowest_plasma_frequency_eV": 1.47, "highest_plasma_frequency_eV": 1.77, "resistivity_times_mean_free_path_along_best_axis_1e-16_ohm_m2": 58.6, "resistivity_times_mean_free_path_along_worst_axis_1e-16_ohm_m2": 70.2}, "structure": {"cell": {"a": 4.204, "c": 14.628}, "sites": [["Sc", "4c", 0, 0.5, 0], ["Sc", "4e", 0, 0, 0.1686], ["Ga", "4e", 0, 0, 0.3624], ["O", "2a", 0, 0, 0]], "relaxed_in": "r²SCAN", "starting_structure": "a calculated one from the Alexandria database"}, "ground_state": {"method": "r²SCAN", "program": "dft", "energy_above_hull_meV_per_atom": 41, "magnetic_order": "none"}, "notes_on_the_results": {"notes": ["The plasma frequency is 1.47 eV in the ab plane and 1.77 along c, with a root mean square of 1.58. On their own k-mesh, these sums have 0.20 states per eV and atom at the Fermi level.", "The resistivity times λ is 70.2 × 10⁻¹⁶ Ω m² in the ab plane and 58.6 along c, with a harmonic mean of 65.8."]}, "run_times": {"this_property": ["r²SCAN single point with band energies, 2 runs (7 atoms, 400 k-points): 12 s (bands at 65 k-points) and 15 s (bands at 161 k-points) on 4 vCPUs (AMD EPYC).", "r²SCAN single point with band energies, 5 runs (7 atoms, 400 k-points): from 9 s (bands at 320 k-points) to 14 s (bands at 975 k-points) on 16 vCPUs (AMD EPYC), summing to 56 s.", "BoltzTraP2, band interpolation and Boltzmann transport, 4 runs (7 atoms, 4 bands): from 2 s (65 irreducible k-points) to 7 s (975 irreducible k-points) on 4 vCPUs (AMD EPYC), summing to 15 s.", "Together these used 18 vCPU-minutes."]}}